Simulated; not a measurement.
{"property": "core-level binding energies and their shifts (XPS)", "surface": "amorphous Al₂O₃ with 7.2 OH per nm²", "species": "aniline (aniline), adsorbed whole. Its N is bonded to 1 Al of the surface.", "structure_from": "r²SCAN+rVV10 in our DFT code relaxed it, after a search with a learned potential. It's the lowest structure found in which the adsorbate stays whole, and its reactions, which may lead lower, weren't searched for. In that functional it lies at -1.44 eV from the clean slab and the free adsorbate.", "series": ["Core levels after adsorption of ammonia and the primary amines, RNH2, on amorphous Al₂O₃ with 7.2 OH per nm², changing the group R", "Core levels after adsorption of substituted benzenes on amorphous Al₂O₃ with 7.2 OH per nm², changing the substituent", "Core levels after adsorption of aniline on hydroxylated amorphous oxides, changing the oxide", "Core levels after adsorption of aniline on hydroxylated Al₂O₃, changing its form and face", "Core levels after adsorption of aniline on amorphous Al₂O₃, changing how the surface is ended"], "slab": "The slab was cut from a glass that the learned potential PET-MAD-S 1.6 quenched from the melt, and that r²SCAN+rVV10 relaxed to zero stress. Its lower part is held, and carries three split water molecules. That potential placed the water, and annealed the slab, and r²SCAN+rVV10 then chose among several forms. Here its cell has 36 Al, 61 O, 21 H, N and 6 C in all, on 1.11 nm², which makes 0.90 of the added species per nm². This is one patch of 1.1 nm² of one glass, whose sites differ from each other and from other patches'. The clean face is metastable, as a rearranged form of a slab of 111 atoms lies about 1.0 eV lower in r²SCAN+rVV10.", "definition": "A binding energy is the energy that takes one electron out of that atom's core shell, with the other electrons relaxed and the nuclei held, as in the main line of an X-ray photoelectron spectrum (XPS). It counts from the clean face's vacuum level, with the substrate's own lines held where they are on the clean face, as spectra are aligned in practice. A measured spectrum counts from the sample's Fermi level, and so lies several eV lower, so it's the distances between the lines here, the substrate's included, that compare with one. A shift is this line less the other, so that a positive one is a higher binding energy. Its initial-state part is the change in the depth of the shell's Kohn–Sham level without a hole, and its final-state part is the rest, which is negative where the hole is better screened. Satellites, multiplets and vibrations are left out.", "method": "Plane-wave PAW DFT in VASP 6.6.1, in r²SCAN, HSE06 and PBEsol, all on that one structure, with a cutoff of 450 eV, real-space projectors, Gaussian smearing of 0.05 eV, the Γ point, and the Coulomb kernel cut off across the vacuum. The PAW files are Al_GW, O, H, N_GW and C. Each energy is the difference of two self-consistent total energies, with and without the hole (ΔSCF). The hole is spherical and has no spin, and the rest of the core is frozen. The runs have no spin. The electron leaves the slab. Our own classical correction turns the thin slab, with a hole in every cell, into a thick solid with one hole. It treats the hole as a charge in a layered dielectric (after Komsa and Pasquarello, Phys. Rev. Lett. 110, 095505, 2013), whose permittivity is the slab's own answer to a field in r²SCAN. With a hole the bands' fillings are held, with few or no empty bands, so VASP's warnings of too few bands and of their order are expected. The energy is minimised until a step gains under 3 meV, or for at most 16 steps (twice, if those still gain over 30), in PBEsol from the ground state's orbitals, and then in each other functional from the last one's. That aims at the state which grows out of the ground state, though where the hole pulls an empty level down, electrons can drift into it. Charges are Bader's, from critic2, and count the hole's own. They're only a rough guide to a shift, since a hole makes its atom's basin swell, and the border between two atoms of one element moves easily. So a species' gain of Bader electrons overstates what the hole draws from the slab, most of all where its atom is bonded to the surface. A bond here is a distance within about 0.4 Å of the sum of two covalent radii.", "scale": "The calculation gives only differences, so each functional is made to match one measured line of each element, which no shift depends on: N 1s at 405.52 eV in NH3 gas (as given by Jana and Herbert, 2023); C 1s at 290.84 eV in CH4 gas (as given by Wang and Chong, 2025); Al 2p3/2 at 72.7 eV from the Fermi level in aluminium (as given by Preobrajenski et al., 2021), with HSE06 made to match r²SCAN on AlCl3 gas instead; O 1s at 539.9 eV in H2O gas (as given by Ozaki et al., 2016). ", "known_errors": "Our lab check was on OH, water and small molecules on oxides, half of them on TiO₂. r²SCAN missed 14 measured shifts between two lines of one element in one sample by 0.30 eV on average, or 11% of their mean size (HSE06 by 0.31 eV and PBEsol by 0.29 eV), and by 1.1 at most, and had the right sign in 14 of the 14 of 0.2 eV or more. It missed 4 distances between lines of unlike elements by 0.34 eV on average, or 0.16% (HSE06 by 0.26 eV and PBEsol by 0.53 eV), and by 0.5 at most. That met our own marks. The scale of Al is set in a metallic crystal, and carries over to other materials less well. On such scales r²SCAN's binding energies of gases were off from measurements by -0.1 to +0.1 eV for Sn, -1.2 to -0.3 eV for Ti, -1.1 to -0.3 eV for Cr, +0.3 to +0.4 eV for Fe and +0.2 to +0.9 eV for Co (at most 0.3%), and no other element was tested. A distance between such a line and another element's has that error too, and shifts between like compounds should be surer. On the molecules by which we chose the PAW files, r²SCAN's shifts differed on average from those of all-electron PySCF, whose whole core relaxes, by 0.04 eV for N (1%; 8 molecules; 0.02 eV in the final-state part alone), 0.05 eV for C (1%; 10 molecules; 0.03 eV in the final-state part alone), 0.15 eV for Al (6%; 6 molecules; 0.09 eV in the final-state part alone) and 0.03 eV for O (2%; 8 molecules; 0.05 eV in the final-state part alone). In tests on a few insulators and semiconductors, a line moved by 0.03 eV on average and 0.16 at most with the holes twice as far apart, at the same coverage (21 holes, in PBEsol); by 0.03 eV on average and 0.10 at most with a thicker slab (9 holes, in PBEsol); by 0.01 eV on average and 0.08 at most with a finer k-mesh (15 holes, in PBEsol); by 0.03 eV on average and 0.13 at most with a cutoff of 600 eV and exact projectors (9 holes, in r²SCAN). Between our thin slabs of one compound, the distance of the substrate's own lines from each other varies by up to about 0.4 eV (0.7 in SrTiO₃). No shift of a surface species from a free molecule was checked against measurements, and such a one also has the error of the face's vacuum level. The lines are for this coverage, and include the field of the species in the other cells. In three PBEsol tests outside metals, a quarter of the coverage moved a line by 0.14 to 0.37 eV, or 14 to 27% of the species' change to the vacuum level. A line also depends on its structure: bonds 0.02 Å shorter moved one molecule's Hf 4f by 0.22 eV.", "substrate": {"about": "Its own lines are of a hole on one atom near the clean slab's middle, which is only 5 Å under its outermost atoms, moved by their initial-state shifts to the mean of that element's atoms there.", "binding_energy_eV": {"Al 2p3/2": {"r²SCAN": 79.2, "HSE06": 79.16, "PBEsol": 78.93}, "O 1s": {"r²SCAN": 536.03, "HSE06": 535.99, "PBEsol": 536.04}}, "standard_deviation_of_those_atoms'_levels_in_r²SCAN_eV": {"Al": 0.38, "O": 0.44}, "electronic_permittivity_in_the_slab's_middle_in_r²SCAN": 2.8, "change_of_the_vacuum_level_from_the_clean_face's_in_r²SCAN_eV": -0.62}, "lines": [{"line": "N 1s", "atom": "N1", "which_is": "N in aniline, bonded to 2 H and C, and to Al of the surface", "atoms_like_it_with_itself": 1, "bond_lengths_ang": {"H": [1.02, 1.02], "C": [1.44], "surface Al": [2.11]}, "height_over_the_clean_face's_outermost_heavy_atom_ang": 0.0, "binding_energy_eV": {"r²SCAN": 406.16, "HSE06": 406.22, "PBEsol": 406.1}, "shifts": [{"from": "free aniline's N bonded to 2 H and C", "eV": {"r²SCAN": 0.88, "HSE06": 0.94, "PBEsol": 0.8}, "initial-state_part_in_r²SCAN_eV": 1.77, "final-state_part_in_r²SCAN_eV": -0.89}], "in_r²SCAN": {"bader_charge_without_and_with_the_hole_e": [-1.35, -1.29], "species'_gain_of_bader_electrons_with_the_hole": 0.11, "correction_for_the_hole's_images_already_included_eV": 3.01}}, {"line": "C 1s", "atom": "C2", "which_is": "C in aniline, bonded to 2 C and N", "atoms_like_it_with_itself": 1, "bond_lengths_ang": {"C": [1.39, 1.39], "N": [1.44]}, "height_over_the_clean_face's_outermost_heavy_atom_ang": 0.6, "binding_energy_eV": {"r²SCAN": 291.52, "HSE06": 291.6, "PBEsol": 291.52}, "shifts": [{"from": "free aniline's C bonded to N and 2 C", "eV": {"r²SCAN": 0.19, "HSE06": 0.2, "PBEsol": 0.12}, "initial-state_part_in_r²SCAN_eV": 1.11, "final-state_part_in_r²SCAN_eV": -0.92}], "in_r²SCAN": {"bader_charge_without_and_with_the_hole_e": [0.2, -0.87], "species'_gain_of_bader_electrons_with_the_hole": 0.09, "correction_for_the_hole's_images_already_included_eV": 3.09}}, {"line": "C 1s", "atom": "C3", "which_is": "C in aniline, bonded to H and 2 C", "atoms_like_it_with_itself": 5, "bond_lengths_ang": {"H": [1.08], "C": [1.39, 1.39]}, "height_over_the_clean_face's_outermost_heavy_atom_ang": 0.3, "binding_energy_eV": {"r²SCAN": 290.2, "HSE06": 290.27, "PBEsol": 290.2}, "shifts": [{"from": "free aniline's C bonded to H and 2 C (the one at 289.86 eV in r²SCAN, 1.39 and 1.40 Å from its heavy neighbours)", "eV": {"r²SCAN": 0.33, "HSE06": 0.35, "PBEsol": 0.25}, "initial-state_part_in_r²SCAN_eV": 1.14, "final-state_part_in_r²SCAN_eV": -0.81}], "in_r²SCAN": {"bader_charge_without_and_with_the_hole_e": [0.17, -1.23], "species'_gain_of_bader_electrons_with_the_hole": 0.08, "range_of_the_like_atoms'_initial-state_shifts_from_this_one_eV": [-0.07, 0.1], "correction_for_the_hole's_images_already_included_eV": 3.08}}, {"line": "Al 2p3/2", "atom": "Al4", "which_is": "surface Al bonded to 5 O, and to N of the species", "atoms_like_it_with_itself": 1, "bond_lengths_ang": {"O": [1.82, 1.87, 1.89, 1.96, 2.08], "species N": [2.11]}, "height_over_the_clean_face's_outermost_heavy_atom_ang": -2.0, "binding_energy_eV": {"r²SCAN": 79.76, "HSE06": 79.73, "PBEsol": 79.46}, "shifts": [{"from": "the substrate's own line", "eV": {"r²SCAN": 0.56, "HSE06": 0.57, "PBEsol": 0.53}, "initial-state_part_in_r²SCAN_eV": 0.53, "final-state_part_in_r²SCAN_eV": 0.03}], "in_r²SCAN": {"bader_charge_without_and_with_the_hole_e": [2.51, 2.93], "correction_for_the_hole's_images_already_included_eV": 2.77}}], "agreement_of_the_functionals": {"shifts_whose_sign_they_agree_on": 4, "shifts_whose_sign_they_disagree_on": 0, "their_mean_span": "0.09 eV, or 19% of the shifts' mean size"}, "clean_face's_top_atoms'_binding_energies_in_r²SCAN_eV": ["Al bonded to 5 O, 1.4 Å deep: 79.40", "Al bonded to 5 O, 3.2 Å deep: 79.84", "Al bonded to 6 O, 2.8 Å deep: 79.67", "Al bonded to 4 O, 3.0 Å deep: 79.31"], "structure": {"about": "In Å, with z along the outward normal. The atoms with lines are numbered, and the rest of the species and the slab's nearest atoms follow.", "cell_ang": [[10.363, 0.0, 0.0], [-0.074, 10.699, 0.0], [0.0, 0.0, 24.0]], "atoms": ["N1 0.00 0.00 0.00", "C2 -0.75 -1.11 0.52", "C3 -2.11 -1.21 0.25", "Al4 0.66 -0.04 -2.00", "C -2.81 -2.34 0.66", "C -2.17 -3.35 1.36", "C -0.81 -3.22 1.66", "C -0.10 -2.11 1.23", "H 0.86 0.13 0.52", "H -0.53 0.87 0.06", "H -2.62 -0.44 -0.32", "H -3.86 -2.43 0.40", "H -2.72 -4.23 1.68", "H -0.30 -4.00 2.21", "H 0.97 -2.04 1.42", "O 1.72 -1.53 -1.93", "O -0.89 -0.96 -2.47", "O 2.00 1.14 -1.39", "O -0.47 1.49 -2.48", "O 1.66 0.27 -3.80", "H 0.01 -3.87 -0.38", "H 1.74 2.02 -1.03", "O -3.43 0.88 -2.47", "Al -1.79 0.47 -3.03", "H 3.77 -2.45 0.13", "Al 2.65 -1.31 -3.52", "O 3.16 -3.17 -0.01", "Al 3.02 1.35 -2.91", "H -4.02 2.16 -0.06", "O 6.06 -1.93 -2.53", "O 0.68 -4.13 -1.02", "Al -0.89 -2.33 -3.58", "Al 0.13 2.81 -3.46", "O 0.76 -2.54 -4.13", "Al 2.24 -3.17 -1.47", "O 3.96 -0.18 -2.82", "Al 5.68 -0.32 -3.04", "O 1.88 2.97 -3.38", "O 1.52 3.76 -0.52"]}, "run_times": ["the ground state of a slab in VASP, in PBEsol and then r²SCAN and then HSE06, with its answer to a field (125 atoms): 749 s on 16 vCPUs (AMD EPYC).", "a core hole of a slab in VASP, in PBEsol and then r²SCAN and then HSE06, 4 runs (125 atoms): 322 to 483 s each on 16 vCPUs (AMD EPYC, Intel Xeon)."]}